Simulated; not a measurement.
{"formula": "NH4Al(CO3)(OH)2", "space_group": "Pnma", "property": "Seebeck coefficient against doping and temperature", "of": {"carriers": "electrons"}, "method": {"name": "Boltzmann equation at a constant relaxation time, on r²SCAN's bands with spin–orbit coupling and without rVV10", "program": "The DFT code and BoltzTraP2 26.3.1", "known_error": "In our only tests with gaps over 1 eV in r²SCAN, on three oxides and TiCoSb, whose gaps reach 2.2 eV, it fell short of all 14 measured coefficients, typically by a third. Our checks add no k-points between the lines that a note describes, so a value can occasionally be off by several times what they show, above all where many bands cross near an edge, as in a supercell."}, "notes": ["Each mass is that of one parabolic band with as many electrons and the same conductivity or Seebeck coefficient.", "The values without an axis are for grains of all orientations side by side.", "While one sign of carrier conducts, the coefficient depends on how the relaxation time changes with energy, and not on its length. The second set of values has scattering in proportion to the density of states, which in doped crystals missed measurements by more, nearly always falling short, and sometimes had the wrong sign.", "Doping only moves the Fermi level in the static crystal's bands, which is crude at 10²¹ per cm³. Phonon drag and polarons are left out, and whether the crystal can be so doped or so heated isn't calculated.", "The remaining notes are on the crystal's structure and ground state.", "The gap in r²SCAN+rVV10 is typically 20 to 30% too narrow, by our tests."], "structure": {"cell": {"a": 5.7, "b": 6.488, "c": 11.863}, "sites": [["N", "4c", 0.2324, 0.25, 0.1041], ["H", "4c", 0.0561, 0.25, 0.0833], ["H", "4c", 0.334, 0.25, 0.0323], ["H", "8d", 0.2334, 0.6225, 0.6541], ["H", "8d", 0.2384, 0.5279, 0.8338], ["Al", "4c", 0.484, 0.25, 0.7504], ["C", "4c", 0.2375, 0.25, 0.5387], ["O", "4c", 0.0373, 0.25, 0.5911], ["O", "4c", 0.2424, 0.25, 0.4317], ["O", "4c", 0.4313, 0.25, 0.5945], ["O", "8d", 0.2337, 0.058, 0.7664]], "relaxed_in": "r²SCAN+rVV10", "starting_structure": "a calculated one from the Materials Cloud three-dimensional crystals database, as copied in the data set Massive Atomic Diversity"}, "values": {"net_doping_per_cm3": [1e+18, 1e+19, 1e+20, 1e+21], "seebeck_coefficient_microvolt_per_K": {"300 K": [-435, -242, -87, -40], "600 K": [-533, -337, -160, -66], "900 K": [-604, -407, -222, -93]}, "seebeck_coefficient_with_scattering_by_density_of_states_microvolt_per_K": {"300 K": [-387, -196, -50, 57], "600 K": [-472, -276, -96, 44], "900 K": [-527, -330, -141, 17]}, "seebeck_coefficient_by_axis_microvolt_per_K": {"a": {"300 K": [-437, -244, -91, -52], "600 K": [-542, -346, -172, -87], "900 K": [-622, -425, -242, -114]}, "b": {"300 K": [-427, -234, -73, 40], "600 K": [-507, -310, -123, 28], "900 K": [-557, -359, -167, -10]}, "c": {"300 K": [-438, -245, -90, -40], "600 K": [-538, -342, -165, -57], "900 K": [-606, -409, -223, -82]}}, "conductivity_over_relaxation_time_1e18_per_ohm_m_s": {"300 K": [0.044, 0.44, 4.1, 23], "600 K": [0.04, 0.4, 3.7, 20], "900 K": [0.032, 0.32, 2.9, 17]}, "conductivity_over_relaxation_time_by_axis_1e18_per_ohm_m_s": {"a": {"300 K": [0.05, 0.49, 4.8, 33], "600 K": [0.047, 0.47, 4.4, 30], "900 K": [0.04, 0.39, 3.7, 26]}, "b": {"300 K": [0.031, 0.31, 2.6, 4.4], "600 K": [0.025, 0.25, 2.1, 4.4], "900 K": [0.017, 0.17, 1.4, 4.0]}, "c": {"300 K": [0.051, 0.51, 4.9, 31], "600 K": [0.048, 0.48, 4.5, 25], "900 K": [0.039, 0.39, 3.6, 21]}}, "fermi_level_above_the_conduction_band_bottom_eV": {"300 K": [-0.06, 0.0, 0.11, 0.35], "600 K": [-0.19, -0.07, 0.08, 0.32], "900 K": [-0.35, -0.17, 0.03, 0.28]}, "conductivity_mass_in_electron_masses": {"300 K": [0.64, 0.65, 0.69, 1.2], "600 K": [0.71, 0.71, 0.77, 1.4], "900 K": [0.89, 0.89, 0.97, 1.7]}, "seebeck_mass_in_electron_masses": {"300 K": [0.63, 0.64, 0.66, 1.4], "600 K": [0.68, 0.68, 0.72, 1.1], "900 K": [0.79, 0.79, 0.83, 1.1]}, "highest_power_factor_over_relaxation_time_1e10_W_per_m_K2_s": {"300 K": 3.7, "600 K": 9.8, "900 K": 17}, "doping_at_that_power_factor_per_cm3": {"300 K": 9e+20, "600 K": 3e+20, "900 K": 4e+20}, "seebeck_coefficient_at_that_power_factor_microvolt_per_K": {"300 K": -42, "600 K": -107, "900 K": -142}, "with_a_coefficient_of_at_least_100_microvolt_per_K": {"highest_power_factor_over_relaxation_time_1e10_W_per_m_K2_s": {"300 K": 3.3}, "doping_at_that_power_factor_per_cm3": {"300 K": 4e+19}, "seebeck_coefficient_at_that_power_factor_microvolt_per_K": {"300 K": -135}}, "gap_of_these_bands_eV": 6.09}, "ground_state": {"method": "r²SCAN+rVV10", "program": "dft", "energy_above_hull_meV_per_atom": 0, "magnetic_order": "none"}, "notes_on_the_results": {"notes": ["The bands have a gap of 6.09 eV, against a gap of 6.09 eV without spin–orbit coupling. Without spin–orbit coupling the ground state has a narrower gap, of 5.98 eV, but these bands' own was kept.", "Within 0.3 eV of their bottom, the conduction bands have minima at Γ (one valley).", "The sums count the calculated bands' states within 1.2 eV of the band edges, with BoltzTraP2's limit on the Fermi function's argument (fd._FD_XMAX) set to 60. For the second set, our script finds the mean squared velocity at each energy in bins of 0.005 meV, on up to eight randomly shifted k-meshes.", "BoltzTraP2 interpolated the bands from 342 k-points that symmetry leaves distinct, and misses further points near the edges by about 1 meV. The crystal's lattice planes lie up to 11.9 Å apart, so each k-point near a band edge was put on a line of 16 across the zone, at right angles to those planes. As a check, the sums were repeated with lines of half as many, and with a Fourier series that is smoother from one line to the next, each time with other random shifts. That changes the given tables of Seebeck coefficients and conductivities by 3% or less, with a coefficient's size taken as at least 86 μV/K and at most 500.", "The highest power factor is sought among the dopings of 10¹⁷ to 10²¹ per cm³ that give the coefficient the carriers' own sign, and leave the Fermi level within 0.5 eV of the gap. At 300 K its coefficient is under 100 μV/K in size, so the carriers' own conduction of heat would leave a poor thermoelectric."]}, "run_times": {"this_property": ["r²SCAN single point (56 atoms, 24 k-points): 20 s on 4 vCPUs (AMD EPYC).", "r²SCAN single point (56 atoms, 100 k-points): 12 s on 16 vCPUs (AMD EPYC).", "r²SCAN single point with band energies, 2 runs (56 atoms, 24 k-points): 8 s (bands at 4 k-points) and 15 s (bands at 47 k-points) on 16 vCPUs (AMD EPYC).", "r²SCAN+SOC single point with band energies, 3 runs (56 atoms, 24 k-points): from 30 s (bands at 21 k-points) to 47 s (bands at 50 k-points) on 16 vCPUs, summing to 1.8 min.", "r²SCAN+SOC single point with band energies, 2 runs (56 atoms, 24 k-points, bands at 137 k-points): 3.4 to 3.6 min each on 16 vCPUs (Intel Xeon).", "BoltzTraP2, band interpolation and Boltzmann transport, 3 runs (56 atoms, 22 bands): from 21 s (185 irreducible k-points) to 29 s (342 irreducible k-points) on 4 vCPUs (AMD EPYC), summing to 77 s.", "BoltzTraP2, band interpolation and search for valleys (56 atoms, 22 bands, 74 irreducible k-points): 3 s on 4 vCPUs (Intel Xeon).", "Together these used 2.6 vCPU-hours."]}}